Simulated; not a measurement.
{"formula": "Co3IrSe8", "space_group": "C2/m", "property": "Bader charges", "method": {"name": "r²SCAN+rVV10, with Bader's analysis of the density", "program": "our DFT code", "known_error": "In our tests on over 100 crystals, our DFT code's and VASP's mean charges of an element differed by 0.01 e in the median, and by about 0.3 e at most, in perchlorates, where our DFT code's match a calculation with all the electrons."}, "notes": ["Sites are numbered by element in the order of the structure's list, and are given only where an element's atoms differ by 0.05 e or more.", "A Bader charge is not an oxidation state: in a salt it's usually smaller, and in an alloy it also counts how the atoms share the space.", "Our own script averages the atoms' charges, and gives any maximum of the density on a bond between two like atoms of a non-metal or metalloid to those atoms.", "Electrons between the atoms, as in an electride, count as an atom's unless the density has a maximum there.", "The values leave out spin–orbit coupling."], "values": {"mean_charges_e": {"Co": 0.53, "Ir": 0.23, "Se": -0.23}, "charges_of_unlike_sites_e": {"Se1": -0.28, "Se2": -0.2, "Se3": -0.21}, "mean_basin_volumes_Å3": {"Co": 10.3, "Ir": 16.8, "Se": 21.5}}, "structure": {"cell": {"a": 10.288, "b": 7.029, "c": 7.972, "beta": 130.39}, "sites": [["Co", "2a", 0, 0, 0], ["Co", "4f", 0.25, 0.25, 0.5], ["Ir", "2b", 0, 0.5, 0], ["Se", "4i", 0.0471, 0, 0.3329], ["Se", "4i", 0.4511, 0, 0.6553], ["Se", "8j", 0.2116, 0.2414, 0.1727]], "relaxed_in": "r²SCAN+rVV10", "starting_structure": "a calculated one from the Alexandria database"}, "ground_state": {"method": "r²SCAN+rVV10", "program": "our DFT code", "energy_above_hull_meV_per_atom": 75, "magnetic_order": "none"}, "run_times": {"this_property": ["Our DFT code, r²SCAN+rVV10 single point with Bader charges (12 atoms, 392 k-points): 14 s on 16 vCPUs (AMD EPYC)."]}}